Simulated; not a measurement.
{"formula": "Pb3S2Cl2", "space_group": "C2/m", "property": "relaxed structure and formation energy", "method": {"name": "r²SCAN+rVV10", "program": "dft", "known_error": "On layered crystals in our tests, it missed measured formation enthalpies by 0.08 eV per atom and volumes by 1.9% on average. Its competing phases and elements may have used any of our builds. Put on one zero, their energies agreed within 0.13 meV per atom in nine of ten, but about one magnetic run in fifty ended in another state."}, "notes": ["A learned potential took the relaxation's first steps, and DFT finished it. No distortion of lower symmetry was looked for, except any that an order of spins or orbitals brings, so the crystal may be unstable against one.", "The values with spin–orbit coupling rest on a further run, with no atom moved. All the others leave it out. In our tests on four compounds of Pb, formation energies lay 0.12 eV per atom below measured enthalpies on average without the coupling, and 0.03 below with it.", "The hull is built from a list of measured and predicted phases of these elements, in the same method. Most of those were relaxed by a learned potential and then loosely by DFT, which in a few left the potential's cell as it was.", "Without spin–orbit coupling, which lowers free atoms of Tl, Pb, Bi and Po, the cohesive energy is too high.", "A label such as Pb1 counts that element's sites, in the structure's order.", "The formation energy is relative to fcc Pb, orthorhombic S₈ and Cl₂ molecules.", "Our list of phases has no other structure of this formula, so none was compared.", "Without spin–orbit coupling, the gap in r²SCAN+rVV10 of a compound of Pb, Bi or Po can be far wider than the real one, as it is in PbTe and Bi₂Te₃.", "With spin–orbit coupling a gap in r²SCAN+rVV10 is usually too narrow, so it needn't be nearer the real one than the gap without."], "structure": {"cell": {"a": 13.223, "b": 4.172, "c": 8.412, "beta": 107.97}, "sites": [["Pb", "2a", 0, 0, 0], ["Pb", "4i", 0.2209, 0, 0.6888], ["S", "4i", 0.1486, 0, 0.3351], ["Cl", "4i", 0.3695, 0, 0.0739]], "relaxed_in": "r²SCAN+rVV10", "before_relaxation": {"source": "a calculated one from the Alexandria database", "space_group": "C2/m", "cell": {"a": 14.712, "b": 4.246, "c": 8.043, "beta": 108.43}, "sites": [["Pb", "2a", 0, 0, 0], ["Pb", "4i", 0.2332, 0, 0.7046], ["S", "4i", 0.1539, 0, 0.3362], ["Cl", "4i", 0.3889, 0, 0.1014]]}}, "values": {"formation_energy_eV_per_atom": -0.925, "energy_above_hull_meV_per_atom": 86, "cohesive_energy_eV_per_atom": 3.51, "band_gap_eV": 1.82, "gap_is_direct": true, "least_direct_gap_eV": 1.82, "density_g_per_cm3": 5.69, "volume_Å3_per_atom": 31.53, "magnetic_order": "none", "formation_energy_with_spin_orbit_eV_per_atom": -0.822, "band_gap_with_spin_orbit_eV": 1.52, "least_direct_gap_with_spin_orbit_eV": 1.55, "dimensions_of_bonding": 2, "is_polar": false, "nearest_neighbours_Å": {"Pb–S": 2.75, "Pb–Cl": 2.89}, "neighbours": {"Pb1": "4 Cl at 2.89 Å and 2 S at 2.90 Å [PbCl₄S₂ octahedron, angles 86 to 94°]", "Pb2": "3 S (2 at 2.75 and 1 at 2.83 Å) and 3 Cl (1 at 3.23 and 2 at 3.35 Å)", "S": "4 Pb (2 at 2.75, 1 at 2.83 and 1 at 2.90 Å)", "Cl": "5 Pb (2 at 2.89, 1 at 3.23 and 2 at 3.35 Å)"}, "lowest_mixture_of_other_formulas": [{"formula": "PbS", "space_group": "Fm-3m", "share_of_atoms": 0.571, "formation_energy_eV_per_atom": -0.671, "structure_is_from": "the Materials Project"}, {"formula": "PbCl2", "space_group": "Pnma", "share_of_atoms": 0.429, "formation_energy_eV_per_atom": -1.464, "structure_is_from": "the Materials Project"}], "energy_above_that_mixture_meV_per_atom": 86}, "notes_on_the_results": {"notes": ["Through its 2 S and 4 Cl, Pb1 shares edges with 8 Pb, and corners with 6 Pb (Pb–S/Cl–Pb 157 to 159°). Through its 3 S and 3 Cl, Pb2 shares edges with 9 Pb, and corners with 3 Pb (Pb–S/Cl–Pb 157 to 159°).", "The strongest bonds, judged by their lengths, form layers, and the shortest contact between those is Pb–Cl at 3.35 Å.", "No moments survive from a start with parallel spins.", "The band gap is direct, at the zone-boundary point k = (1, 0, 0). Here k is in the reciprocal axes of the conventional cell."]}, "run_times": {"relaxation_and_ground_state": ["The learned potential PET-MAD, first guess at the structure, which DFT may not use (7 atoms): 24 s on 4 vCPUs (AMD EPYC).", "r²SCAN+rVV10 single point, 2 runs (7 atoms): 7 s (30 k-points) and 9 s (36 k-points, spin-polarised) on 4 vCPUs (Intel Xeon).", "r²SCAN+rVV10 relaxation (7 atoms, 36 k-points, 11 steps): 26 s on 4 vCPUs (Intel Xeon).", "r²SCAN+rVV10 relaxation, 2 runs (7 atoms): 9 s (60 k-points, 5 steps) and 14 s (200 k-points, 2 steps) on 16 vCPUs (Intel Xeon).", "r²SCAN+rVV10 single point with band energies (7 atoms, 60 k-points, bands at 97 k-points): 7 s on 16 vCPUs (Intel Xeon).", "r²SCAN+rVV10 single point with band energies (7 atoms, 60 k-points, bands at 5 k-points): 11 s on 4 vCPUs (Intel Xeon).", "r²SCAN+rVV10+SOC single point with band energies, 2 runs (7 atoms, 30 k-points): 6 s (with a search for the band edges over many further k-points) and 9 s (bands at 10 k-points) on 16 vCPUs.", "Together these used 17 vCPU-minutes."]}}